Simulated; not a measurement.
{"formula": "LiGaO2", "space_group": "Pna2_1", "property": "the electronic and static permittivities, Born charges and optical vibrations at Γ", "method": {"name": "the dielectric response, starting from the crystal as relaxed in r²SCAN+D4", "program": "our DFT code", "run_in": "r²SCAN+D4", "as_run": ["Our DFT code calculated the response to a field by perturbation theory in r²SCAN, and the vibrations at Γ from displacements in r²SCAN+D4, for the relaxed crystal."], "by_quantity": ["birefringence: r²SCAN, of the electrons alone, at long wavelengths; in size", "electronic permittivity: r²SCAN", "refractive index: r²SCAN, of the electrons alone, at long wavelengths"], "in_general": "Perturbation theory gives the electronic permittivity and, except in most magnets, the Born charges. Where it can't take the ground state's functional, another stands in. Harmonic vibrations give the ions' part. Against measurements, r²SCAN's electronic permittivity was typically 5% off (HSE06's 2%), at worst 31% high or 66% low, and the top frequency 3%. Across 120 crystals, r²SCAN's static permittivity was typically 4% off below 20, and 21% above. Our DFT code gives the electrons' response and force constants. A repeat uses VASP. Our own scripts take slopes where runs give only forces or Berry phases, impose symmetry and sum rules, find the modes, and apply Gonze and Lee's formulas."}, "notes": ["Our DFT code calculated the response to a field by perturbation theory in r²SCAN, and the vibrations at Γ from displacements in r²SCAN+D4, for the relaxed crystal."], "values": {"electronic_permittivity": "3.11 (in r²SCAN)", "static_permittivity": 6.6, "refractive_index": "1.764 (in r²SCAN)", "birefringence": "0.031 (in r²SCAN)", "lowest_optical_vibration_at_Γ_in_cm⁻¹": 127, "highest_vibration_at_Γ_without_the_longitudinal_shift_in_cm⁻¹": 720, "highest_vibration_at_Γ_with_the_longitudinal_shift_in_cm⁻¹": 782}, "structure": {"cell": {"a": 5.378, "b": 6.323, "c": 4.986}, "sites": [["Li", "4a", 0.0819, 0.1243, 0], ["Ga", "4a", 0.0834, 0.6261, -0.0041], ["O", "4a", 0.0707, 0.6139, 0.6249], ["O", "4a", 0.0902, 0.1367, 0.6061]], "relaxed_in": "r²SCAN+D4", "starting_structure": "a measured one from the Crystallography Open Database"}, "notes_on_the_results": {"notes": ["Electronic permittivity ε∞, with the ions held: 3.15 along a, 3.04 along b and 3.15 along c, with a mean of 3.11. Well below the gap and above the vibrations, the mean gives a refractive index of 1.764, and the birefringence is 0.031.", "Born charges in e, as means over directions: Li +1.02, Ga +2.67, O1 −1.84 (principal values −2.41, −1.68 and −1.44), O2 −1.85 (principal values −2.39, −1.68 and −1.46). For a shift and a field along c they are +1.03, +2.74, −2.22 and −1.54.", "Static permittivity, with the ions free and the cell held: 6.57 along a, 6.04 along b and 7.05 along c, with a mean of 6.55. Of the 3.44 that the ions add to the mean, 0.57 comes from the vibration at 529 cm⁻¹ (kinetic energy 75% O and 17% Ga), 0.39 from that at 436 cm⁻¹ (69% Li and 29% O) and 0.36 from that at 507 cm⁻¹ (78% O and 14% Ga). The lowest vibration that adds 0.1 or more is at 302 cm⁻¹ (69% O and 22% Ga), and adds 0.18. The polar vibrations' mean frequency, weighted by what each adds and taken over inverse squares, is 440 cm⁻¹. That leaves out those under 302 cm⁻¹, which together add only 0.08.", "Optical vibrations at Γ, without the longitudinal shift, run from 127 to 720 cm⁻¹, and number 45. The lowest one's kinetic energy is 81% Ga and 18% O, and the highest one's 91% O. With the field that a long polar wave brings, the highest frequency in any direction is 782 cm⁻¹, and that vibration's kinetic energy is 78% O and 15% Ga."]}, "run_times": {"this_calculation": ["Our DFT code, r²SCAN+D4 finite-difference Γ-point phonons with their ground state (16 atoms, 54 k-points): 2.9 min on 16 vCPUs (AMD EPYC).", "Our DFT code, r²SCAN DFPT permittivity and Born charges with their ground state (16 atoms, 54 k-points, 96-point k-mesh for the field's response in a reduced basis): 84 s on 16 vCPUs (Intel Xeon).", "Together these used 68 vCPU-minutes."]}}